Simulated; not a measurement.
{"property": "adsorption energy", "adsorbate": "SiBr4", "adsorbate_name": "silicon tetrabromide", "adsorbate_formula": "Br4Si", "surface": "bare NiAl(110)", "series": ["Adsorption of the compounds SiX4 on bare NiAl(110), changing the ligands", "Adsorption of SiBr4 on bare silicides and aluminides, changing the compound"], "definition": "The energy of the slab with one adsorbate, less those of the relaxed clean slab and the free adsorbate, so that a negative one means binding. It has no zero-point, thermal or spin–orbit term.", "method": "Plane-wave PAW DFT, with a dipole correction and Gaussian smearing of 0.2 eV, extrapolated to none. r²SCAN+rVV10 relaxed the slabs at a cutoff of 570 eV with a shifted 2×2 mesh, and their energies are single points with a Γ-centred 3×3 mesh. rev-vdW-DF2 and vdW-DF2 each relaxed the lowest structure and its references again, with no search of its own (so a looser form may be lower in it) and with the slab scaled to its own lattice, at 510 eV (570 for vdW-DF2). The free adsorbate is in a box, at Γ with 0.01 eV of smearing. The DFT code's cutoffs are the middle of a smooth edge, and its single points have its search for lower electronic states. The slab's runs have no spin.", "slab": "The slab was cut from the bulk crystal, with 4 atomic layers. The lowest 2 are held at the bulk's places. Its cell has 32 Ni and 32 Al, and one adsorbate on one side, which is 1.08 per nm².", "search": "The learned potential PET-MAD with D3 and another learned potential proposed poses from 208 starts and 48 further moves. DFT took a few steps in 13 trials, and went on to relax 5. The search was for the whole molecule, and didn't look for its reactions, whose products may lie much lower. Starts were put in contact, so a barrier may lie between the gas and a structure here.", "known_errors": "Against 16 measured energies of NH₃ and small organic molecules on Cu, Ag, Au and Pt, r²SCAN+rVV10 failed our check. It missed them by 0.22 eV on average (31% of their mean), always binding too strongly, and changes between like cases by 0.22 eV (42%). The other methods' errors in the energies were 11% in rev-vdW-DF2, 34% in vdW-DF2 and 55% in RPBE (4 cases). None of those adsorbates had Br or Si. Against the RPA on its own structures, on Cu, Ru, Mo and TiN, r²SCAN+rVV10 bound molecules more strongly by 0.42 eV on average (44%, in 38 cases), and atoms and radicals by 0.45 eV (12%, in 17). rev-vdW-DF2 did so by 21% and 13%. In 70 random cases, two searches that were at least as thorough as this one differed by over 0.05 eV in five (by up to 1.2 eV, or about 50%), and in a sixth only one of them found a minimum with the molecule whole. So a lower structure is missed in a few per cent or more. In 25 cases, 1.3 to 2 times the area moved the energy by 0.02 eV on average (1%), and 0.19 at most. On ten metallic faces two more held layers moved CO's and O's energies by 0.06 eV on average (2%), and by 0.13 at most.", "adsorption_energy_eV": {"r²SCAN+rVV10": -0.47, "rev-vdW-DF2": -0.44, "vdW-DF2": -0.42}, "agreement": "The 3 functionals agree on the sign. They span 0.05 eV, or 11% of r²SCAN+rVV10's value.", "lower_product_from_another_start": {"about": "So in r²SCAN+rVV10 the whole adsorbate is at best metastable. The barrier to this wasn't calculated and may be high, and other products may lie lower.", "binding": "It is split into Br3Si (bonded to the surface's Al and Ni) and Br (bonded to the surface's Al and Ni). Within the adsorbate 1 Br–Si bond opened.", "energy_from_the_same_zero_eV": {"r²SCAN+rVV10": -2.12, "rev-vdW-DF2": -1.98, "vdW-DF2": -1.2}}, "in_r²SCAN+rVV10": {"geometry": {"about": "A bond here is a distance within 0.4 Å of the sum of two covalent radii, or 0.3 Å with H.", "binding": "No atom of it is within bonding distance of the surface, and it has no ordinary hydrogen bond.", "pair_that_comes_nearest_to_a_bond_ang": {"adsorbate Br to surface Al": 3.7}, "height_of_its_lowest_Br_over_the_outermost_Al_and_Ni_ang": 3.65, "its_most_changed_bonds_free_and_adsorbed_ang": {"Br–Si": [[2.194, 2.2], [2.194, 2.198], [2.194, 2.193], [2.194, 2.195]]}, "largest_move_in_the_slab_but_for_H_ang": {"Al": 0.01}, "shortest_distance_to_its_periodic_images_ang": 6.74}, "parts_of_the_energy_eV": {"straining_the_slab": 0.0, "straining_the_adsorbate": 0.0, "joining_the_two_in_those_shapes": -0.47}, "rVV10's_term_within_the_whole_eV": -0.35, "bader_charges_e": {"net_on_the_adsorbate's_atoms": -0.04}, "dipole_of_the_free_adsorbate_debye": 0.01, "work_function_clean_and_covered_eV": [4.87, 4.6], "vibrations": {"about": "Harmonic and unscaled. The slab is fixed. Modes against the surface are rough, and those under 100 cm⁻¹ aren't listed.", "free_per_cm": [489, 486, 486, 244, 134, 134, 134], "adsorbed_per_cm": [491, 474, 472, 242, 134, 133, 130], "change_of_zero_point_energy_on_adsorption_eV": 0.0}, "structure": {"about": "In Å, from the slab's nearest atom, with z along the outward normal.", "cell_ang": [[11.43, 0.0, 0.0], [-5.715, 8.082, 0.0], [0.0, 0.0, 27.0]], "adsorbate": ["Si -0.29 -1.96 4.35", "Br -0.34 -1.94 6.54", "Br 0.82 -3.73 3.66", "Br -2.34 -2.04 3.56", "Br 0.70 -0.14 3.63"], "nearest_atoms_of_the_slab": ["Al 0.00 0.00 0.00", "Al 0.00 -4.04 0.00", "Ni -1.42 -2.02 -0.19", "Al -2.86 -4.04 -0.01", "Al -2.86 0.00 0.00", "Al 2.86 -4.04 0.00", "Al 2.86 0.00 0.00", "Ni -4.29 -2.02 -0.20", "Ni 1.43 -2.02 -0.20", "Ni 1.43 2.02 -0.19"]}}, "as_the_other_functionals_relaxed_it": {"rev-vdW-DF2": {"lattice_longer_by_percent": 0.8, "distance_from_its_Br_to_Al_ang": 3.65}, "vdW-DF2": {"lattice_longer_by_percent": 2.8, "distance_from_its_Br_to_Al_ang": 3.99}}, "orbital_levels_from_the_vacuum_eV": {"about": "An empty level within 1.2 eV of the vacuum is left out.", "r²SCAN+rVV10": {"free_adsorbate": {"highest_filled": -7.7, "lowest_empty": -2.33}}}, "runs_below": "They are those on the slab with its adsorbate, and any that ran out of memory. The references' had like inputs, and are left out with their warnings. The first steps were stopped after six on purpose, which the DFT code can call a failure.", "run_times": ["relaxations with a learned potential, and not DFT (69 atoms): 13 s on one shared H100.", "search for poses with the learned potential PET-MAD-S 1.6.0 and D3 (69 atoms): 939 s on 16 vCPUs (AMD EPYC).", "r²SCAN+rVV10 first steps from several poses in the DFT code, 4 runs (69 atoms): 253 to 363 s each on 8 vCPUs (AMD EPYC, Intel Xeon).", "r²SCAN+rVV10 relaxation, 3 runs (69 atoms): 37 to 398 s each on 8 vCPUs (AMD EPYC, Intel Xeon).", "r²SCAN+rVV10 forces at displaced structures, for vibrations, in the DFT code (69 atoms): 1,113 s on 8 vCPUs (AMD EPYC).", "r²SCAN+rVV10 single point, 3 runs (69 atoms): 251 to 703 s each on 8 vCPUs (AMD EPYC, Intel Xeon).", "rev-vdW-DF2 relaxation, 2 runs (69 atoms): 104 to 287 s each on 8 vCPUs (AMD EPYC, Intel Xeon).", "rev-vdW-DF2 single point, 2 runs (69 atoms): 57 to 59 s each on 8 vCPUs (AMD EPYC).", "vdW-DF2 relaxation, 2 runs (69 atoms): 97 to 110 s each on 8 vCPUs (AMD EPYC).", "vdW-DF2 single point, 2 runs (69 atoms): 56 to 132 s each on 8 vCPUs (AMD EPYC, Intel Xeon)."]}